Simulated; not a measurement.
{"formula": "K3BiSe3", "space_group": "P2_13", "property": "phonon spectrum", "method": {"name": "harmonic phonons by finite displacements in r²SCAN+rVV10", "program": "The DFT code for the forces and phonopy 4.13 for the interpolation, with our own scripts for the force constants and sums", "known_error": "In our tests of r²SCAN on insulators without moments, the highest optical frequency at Γ, without any longitudinal shift, was typically 1.3% from the measured one (91 crystals) and the entropy at 298 K 1.2% (62), with nine in ten within about 6 and 4%, but one soft polar mode was 30% too low."}, "notes": ["The force constants are from frozen waves at 4 distinct wavevectors, on a superlattice that is at least 19 Å across.", "The LO–TO splitting is from Born charges and ε∞ found by perturbation theory with r²SCAN.", "The optical frequencies at Γ are without the shift of the longitudinal modes.", "The sums over the modes are given whether or not the crystal survives to each temperature, and leave out anharmonicity and thermal expansion.", "An instability between the calculated wavevectors could be missed, as could a weak one to a uniform strain.", "The Debye temperature is that of a Debye spectrum with the same mean frequency, and can lie far from the usual one, which rests on the sound waves.", "The dispersion's lines are in the reciprocal axes of the conventional cell, and run from Γ up to the wave that doubles the primitive cell. A point with * is interpolated, which is least sure for the lowest branches, and can make a real mode imaginary. At ζ = 0 the longitudinal modes have their shift for that direction.", "The vibrations are calculated without spin–orbit coupling, which can shift them with such heavy atoms.", "The remaining notes are on the crystal's structure and ground state.", "Without spin–orbit coupling, the gap in r²SCAN+rVV10 of a compound of Pb, Bi or Po can be far wider than the real one, as it is in PbTe and Bi₂Te₃.", "With spin–orbit coupling a gap in r²SCAN+rVV10 is usually too narrow, so it needn't be nearer the real one than the gap without."], "caution": "The crystal's structure or ground state is in some doubt; see the notes after the results.", "values": {"has_imaginary_modes": false, "highest_frequency_cm-1": 202, "optical_frequencies_at_gamma_cm-1": [31, 31, 38, 38, 38, 42, 42, 42, 44, 54, 54, 54, 55, 58, 58, 72, 72, 72, 76, 76, 76, 80, 80, 80, 81, 81, 90, 90, 90, 92, 92, 92, 94, 94, 94, 97, 97, 97, 100, 100, 100, 103, 104, 104, 104, 122, 122, 122, 127, 127, 127, 135, 135, 135, 137, 137, 137, 140, 140, 142, 142, 142, 145, 145, 145, 152, 154, 154, 154, 176, 176, 179, 179, 179, 180, 180, 180, 190, 199, 199, 199], "highest_longitudinal_frequency_at_gamma_cm-1": 202, "frequencies_at_zone_boundary_cm-1": {"X": [23, 23, 24, 24, 34, 34, 38, 38, 42, 42, 46, 46, 54, 54, 61, 61, 65, 65, 66, 66, 72, 72, 74, 74, 78, 78, 84, 84, 85, 85, 90, 90, 92, 92, 94, 94, 95, 95, 96, 96, 97, 97, 101, 101, 105, 105, 106, 106, 116, 116, 125, 125, 127, 127, 132, 132, 134, 134, 137, 137, 139, 139, 144, 144, 146, 146, 151, 151, 154, 154, 159, 159, 174, 174, 177, 177, 181, 181, 187, 187, 199, 199, 200, 200], "M": [26, 26, 31, 31, 37, 37, 38, 38, 43, 43, 46, 46, 58, 58, 61, 61, 62, 62, 67, 67, 72, 72, 74, 74, 81, 81, 81, 81, 85, 85, 88, 88, 92, 92, 94, 94, 95, 95, 97, 97, 99, 99, 100, 100, 104, 104, 106, 106, 116, 116, 118, 118, 124, 124, 126, 126, 135, 135, 136, 136, 143, 143, 143, 143, 151, 151, 153, 153, 157, 157, 158, 158, 172, 172, 173, 173, 185, 185, 185, 185, 200, 200, 201, 201], "R": [35, 35, 35, 35, 37, 37, 37, 37, 48, 48, 48, 48, 59, 59, 59, 59, 63, 63, 63, 63, 74, 74, 74, 74, 82, 82, 82, 82, 88, 88, 88, 88, 94, 94, 94, 94, 97, 97, 97, 97, 99, 99, 99, 99, 105, 105, 105, 105, 116, 116, 116, 116, 121, 121, 121, 121, 130, 130, 130, 130, 149, 149, 149, 149, 153, 153, 153, 153, 158, 158, 158, 158, 171, 171, 171, 171, 185, 185, 185, 185, 201, 201, 201, 201]}, "dispersion_cm-1": {"(ζ, 0, 0)": {"ζ = 0": [0, 0, 0, 31, 31, 38, 38, 38, 41, 41, 42, 43, 54, 54, 54, 55, 58, 58, 72, 72, 72, 76, 76, 76, 80, 80, 81, 81, 81, 90, 90, 90, 92, 92, 93, 94, 94, 94, 97, 97, 99, 100, 100, 101, 103, 104, 104, 107, 122, 122, 124, 127, 127, 131, 135, 135, 135, 137, 137, 138, 140, 140, 142, 142, 143, 145, 145, 146, 152, 155, 155, 160, 176, 176, 179, 179, 180, 180, 180, 190, 198, 199, 199, 202], "ζ = 1/4*": [12, 13, 23, 30, 32, 36, 36, 39, 40, 42, 44, 44, 53, 54, 58, 58, 60, 61, 69, 70, 71, 74, 76, 76, 77, 79, 80, 84, 84, 87, 89, 90, 92, 93, 94, 94, 94, 95, 96, 97, 99, 99, 100, 102, 104, 104, 105, 106, 119, 121, 123, 124, 130, 130, 131, 133, 134, 136, 136, 137, 138, 140, 143, 144, 144, 146, 148, 149, 153, 154, 157, 160, 175, 175, 176, 178, 180, 181, 184, 189, 199, 199, 200, 201], "ζ = 1/2": [23, 23, 24, 24, 34, 34, 38, 38, 42, 42, 46, 46, 54, 54, 61, 61, 65, 65, 66, 66, 72, 72, 74, 74, 78, 78, 84, 84, 85, 85, 90, 90, 92, 92, 94, 94, 95, 95, 96, 96, 97, 97, 101, 101, 105, 105, 106, 106, 116, 116, 125, 125, 127, 127, 132, 132, 134, 134, 137, 137, 139, 139, 144, 144, 146, 146, 151, 151, 154, 154, 159, 159, 174, 174, 177, 177, 181, 181, 187, 187, 199, 199, 200, 200]}, "(ζ, ζ, 0)": {"ζ = 0": [0, 0, 0, 31, 31, 38, 38, 38, 41, 41, 42, 43, 54, 54, 54, 55, 58, 58, 72, 72, 72, 76, 76, 76, 80, 80, 81, 81, 81, 90, 90, 90, 92, 92, 93, 94, 94, 94, 97, 97, 99, 100, 100, 101, 103, 104, 104, 107, 122, 122, 124, 127, 127, 131, 135, 135, 135, 137, 137, 138, 140, 140, 142, 142, 143, 145, 145, 146, 152, 155, 155, 160, 176, 176, 179, 179, 180, 180, 180, 190, 198, 199, 199, 202], "ζ = 1/4*": [17, 19, 29, 29, 32, 35, 37, 40, 41, 43, 44, 45, 54, 55, 58, 60, 61, 63, 68, 69, 71, 73, 76, 76, 78, 79, 80, 82, 85, 86, 88, 90, 90, 93, 94, 94, 95, 96, 96, 97, 98, 100, 102, 103, 104, 104, 104, 106, 118, 120, 122, 122, 126, 126, 130, 131, 134, 135, 136, 138, 140, 141, 143, 144, 148, 149, 150, 150, 154, 155, 157, 159, 173, 175, 175, 176, 182, 184, 184, 188, 199, 199, 200, 202], "ζ = 1/2": [26, 26, 31, 31, 37, 37, 38, 38, 43, 43, 46, 46, 58, 58, 61, 61, 62, 62, 67, 67, 72, 72, 74, 74, 81, 81, 81, 81, 85, 85, 88, 88, 92, 92, 94, 94, 95, 95, 97, 97, 99, 99, 100, 100, 104, 104, 106, 106, 116, 116, 118, 118, 124, 124, 126, 126, 135, 135, 136, 136, 143, 143, 143, 143, 151, 151, 153, 153, 157, 157, 158, 158, 172, 172, 173, 173, 185, 185, 185, 185, 200, 200, 201, 201]}, "(ζ, ζ, ζ)": {"ζ = 0": [0, 0, 0, 31, 31, 38, 38, 38, 41, 41, 42, 43, 54, 54, 54, 55, 58, 58, 72, 72, 72, 76, 76, 76, 80, 80, 81, 81, 81, 90, 90, 90, 92, 92, 93, 94, 94, 94, 97, 97, 99, 100, 100, 101, 103, 104, 104, 107, 122, 122, 124, 127, 127, 131, 135, 135, 135, 137, 137, 138, 140, 140, 142, 142, 143, 145, 145, 146, 152, 155, 155, 160, 176, 176, 179, 179, 180, 180, 180, 190, 198, 199, 199, 202], "ζ = 1/4*": [23, 23, 30, 32, 33, 34, 39, 40, 42, 43, 43, 45, 56, 57, 57, 61, 62, 63, 67, 68, 71, 72, 76, 77, 78, 78, 81, 82, 85, 86, 88, 88, 91, 93, 94, 95, 96, 97, 97, 98, 99, 100, 100, 102, 103, 104, 104, 106, 117, 119, 120, 122, 124, 125, 126, 128, 132, 134, 134, 136, 141, 144, 145, 148, 149, 149, 151, 152, 155, 156, 157, 159, 172, 173, 174, 175, 183, 184, 184, 188, 200, 200, 200, 202], "ζ = 1/2": [35, 35, 35, 35, 37, 37, 37, 37, 48, 48, 48, 48, 59, 59, 59, 59, 63, 63, 63, 63, 74, 74, 74, 74, 82, 82, 82, 82, 88, 88, 88, 88, 94, 94, 94, 94, 97, 97, 97, 97, 99, 99, 99, 99, 105, 105, 105, 105, 116, 116, 116, 116, 121, 121, 121, 121, 130, 130, 130, 130, 149, 149, 149, 149, 153, 153, 153, 153, 158, 158, 158, 158, 171, 171, 171, 171, 185, 185, 185, 185, 201, 201, 201, 201]}}, "density_of_states": {"bin_width_cm-1": 20, "percent_of_modes": [1, 9, 8, 13, 19, 10, 12, 14, 5, 7, 3]}, "mean_frequency_cm-1": 107, "mean_frequency_by_element_cm-1": {"K": 113, "Bi": 83, "Se": 110}, "debye_temperature_of_the_mean_frequency_K": 206, "widest_gap_cm-1": 11, "branch_groups": [{"branches": 48, "range_cm-1": [0, 107], "kinetic_energy_percent": {"Se": 45, "K": 37, "Bi": 18}}, {"branches": 24, "range_cm-1": [116, 160], "kinetic_energy_percent": {"K": 73, "Se": 25}}, {"branches": 8, "range_cm-1": [171, 190], "kinetic_energy_percent": {"Se": 67, "Bi": 27}}, {"branches": 4, "range_cm-1": [198, 202], "kinetic_energy_percent": {"Se": 76, "Bi": 20}}], "zero_point_energy_meV_per_atom": 20.0, "vibrational_free_energy_meV_per_atom": {"50 K": 18, "100 K": 11, "200 K": -18, "298 K": -59, "600 K": -229, "1000 K": -515}, "vibrational_entropy_J_per_K_mol_atoms": {"50 K": 8.3, "100 K": 19.9, "200 K": 35.2, "298 K": 44.8, "600 K": 62.0, "1000 K": 74.7}, "isochoric_heat_capacity_J_per_K_mol_atoms": {"50 K": 12.7, "100 K": 20.1, "200 K": 23.5, "298 K": 24.3, "600 K": 24.8, "1000 K": 24.9}, "isochoric_specific_heat_at_298_K_J_per_g_K": 0.302, "mean_on_site_force_constant_N_per_m": {"K": 32, "Bi": 135, "Se": 69}, "rms_displacement_along_one_axis_at_298_K_Å": {"K": 0.156, "Bi": 0.141, "Se": 0.146}, "rms_displacement_along_one_axis_at_0_K_Å": {"K": 0.066, "Bi": 0.04, "Se": 0.052}}, "structure": {"cell": {"a": 9.685}, "sites": [["K", "4a", 0.0715, 0.0715, 0.0715], ["K", "4a", 0.3155, 0.3155, 0.3155], ["K", "4a", 0.8243, 0.8243, 0.8243], ["Bi", "4a", 0.538, 0.538, 0.538], ["Se", "12b", 0.0006, 0.2253, 0.3859]], "relaxed_in": "r²SCAN+rVV10", "starting_structure": "a measured one from the Crystallography Open Database"}, "ground_state": {"method": "r²SCAN+rVV10", "program": "dft", "energy_above_hull_meV_per_atom": 0, "magnetic_order": "none"}, "notes_on_the_results": {"notes": ["The zone's boundary is listed only where a wave doubles the cell. The softest mode there has 46% of its kinetic energy on Bi, 39% on Se and 16% on K, and moves the atoms mostly across the wavevector.", "The remaining notes are on the crystal's structure and ground state.", "The ground state's band edges weren't searched for again with spin–orbit coupling, so its gap with that may be too wide."]}, "run_times": {"this_property": ["r²SCAN+rVV10 single point (28 atoms, 32 k-points): 57 s on 4 vCPUs (Intel Xeon).", "r²SCAN+rVV10 single point, 63 runs: from 31 s (28 atoms, 32 k-points) to 5.5 min (56 atoms, 16 k-points) on 16 vCPUs (Intel Xeon), summing to 2.6 h.", "r²SCAN DFPT permittivity and Born charges with their ground state (28 atoms, 3×3×3 k-mesh, further k-points of its own for the field's response): 43 s on 16 vCPUs (Intel Xeon).", "phonopy, phonon spectrum and thermal properties from given force constants (28 atoms): 3 s on 4 vCPUs (AMD EPYC).", "phonopy, phonon density of states from given force constants (28 atoms): 2 s on 4 vCPUs (AMD EPYC).", "phonopy, phonon dispersion from given force constants (28 atoms): 3 s on 4 vCPUs (AMD EPYC).", "Together these used 42 vCPU-hours."]}}